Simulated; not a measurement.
{"material": "Bi(0001) on Mo₂N(101) (anti-anatase structure)", "family": "metal films on conducting carbides and nitrides", "design": {"metal": "Bi(0001)", "substrate": "Mo2N(101)"}, "interface": "Bi(0001) on Mo₂N(101) (anti-anatase structure)", "metal_structure": "α-arsenic", "model": "A clean film on a clean face, at 0 K. It is strained to a common cell with at least six of its atoms to a layer, and never to a smaller one or a multiple of that, even where the two lattices match, so it usually meets the face at many different sites. The work of adhesion is the work to part them, or twice the metal's surface energy if that is less. The contact angle follows from it by the Young–Dupré equation.", "method": "r²SCAN+rVV10 with PAW at 450 eV, in the DFT code. The learned potential PET-MAD searched for the face's reconstruction and the film's placing, and DFT relaxed the lowest that it found, with the ceramic's lower half held and the film's outer layers rigid. There is no dipole correction. Each material's crystal and surface energy, and an insulator's band edges, were calculated once beforehand, and aren't among this design's timed runs.", "check_against_measurements": {"summary": "The work of adhesion was compared with published wetting, mostly read at second hand (Samsonov 1980, Xiao 1996, Nicholas 1998, Frage 2002, and others). Nearly all is of liquid drops, whose works were divided by 0.78, the median ratio of the liquids' measured tensions to the calculated surface energies. Only six pairs on these crystals were scored, too few for a verdict. Changes between Ag, Cu, Co and Ni on TiN were 0.89 J/m² off, against 1.68 for predicting none. The one change of substrate was 2.7 J/m² off, against a single doubtful angle for Co on ZrN, so the least change is supported only for a change of metal. On TiN and TiC, Ag, Cu, Co and Sn came out 0.5 to 1.2 J/m² too high. Pairs that reacted in the laboratory or were disputed were left out, though some are allowed here, such as Co on TiC. The angle was not scored, and the height is unchecked. Those six are all on the rock salt structure. Two that were found later, Cu on Mo₂C and Ag on Ti₂SnC, were missed by 0.1 and 0.2 J/m². The second was calculated to wet fully, so its value is just twice silver's surface energy. The other structures are unchecked, as are films of Sb, Bi and compounds.", "properties": {"work of adhesion": {"bar": "missed, with an error in a change of 1.30 J/m² where at most 0.45 was allowed, on 4 independent changes where 8 were needed", "least_change_taken_as_resolved": "1.5 J/m²"}}}, "known_limit": "The work to part is the strained film's, while the metal's surface energy is the unstrained one. The contact angle, the cap on the work of adhesion and any interface energy therefore mix the two, and may be biased where the strain changes the film's area by over 5%, as it does in this cell. The size of that bias wasn't calculated.", "warnings": ["There is no spin–orbit coupling, which weakens the bonds of metallic bismuth, and lowers the conduction edge of a compound of lead or bismuth."], "caution": "Some of these results are doubtful; see the notes after them.", "work_of_adhesion_J_per_m2": 0.62, "work_to_part_J_per_m2": 1.37, "work_to_part_before_sides_relax_J_per_m2": 2.5, "work_to_part_by_PET_MAD_J_per_m2": 0.96, "given_back_as_sides_relax_J_per_m2": {"film": 0.86, "ceramic": 0.27}, "contact_angle_degrees": 0, "metal_surface_energy_J_per_m2": 0.31, "ceramic_surface_energy_mean_of_both_faces_J_per_m2": 2.63, "first_layer_above_highest_ceramic_atom_angstrom": 1.75, "first_layer_to_nearest_ceramic_atom": {"Bi–Mo": {"least_angstrom": 2.86, "mean_angstrom": 2.92, "film_atoms": 8, "film_atoms_near_the_least": 8, "near_means_within_angstrom": 0.35}, "Bi–N": {"least_angstrom": 2.37, "mean_angstrom": 3.06, "film_atoms": 8, "film_atoms_near_the_least": 2, "near_means_within_angstrom": 0.35}}, "in_the_top_angstrom_of_a_cell_of_the_bare_face": "1 N and 1 Mo", "area_angstrom2": 133.4, "film_principal_strains": [-0.0076, -0.0506], "angle_as_laid_between_film_shortest_in_plane_bond_and_face_shortest_repeat_degrees": 31.1, "k_mesh": [3, 2, 1], "crystals": ["Mo₂N is indexed in I41/amd, with a = 4.248 Å, c = 7.903 Å, as DFT relaxed it. It started from the Crystallography Open Database's entry 1541975, which PET-MAD relaxed first.", "Bi is indexed in R-3m, with a = 4.521 Å, c = 12.034 Å, as DFT relaxed it. It started from the Crystallography Open Database's entry 9009658, which PET-MAD relaxed first."], "structure_relaxed_by_PET_MAD": {"cell_angstrom": [[-8.11, 3.839, 0.0], [-2.307, -15.357, 0.0], [0.0, 0.0, 33.691]], "elements": ["Mo", "Mo", "Mo", "Mo", "Mo", "Mo", "Mo", "N", "N", "N", "N", "N", "N", "N", "N", "N", "N", "N", "N", "N", "N", "Mo", "Mo", "Mo", "Mo", "Mo", "Mo", "Mo", "Mo", "Mo", "Mo", "Mo", "Mo", "Mo", "Mo", "Mo", "Mo", "Mo", "Mo", "Mo", "Mo", "Mo", "Mo", "Mo", "Mo", "Mo", "Mo", "Mo", "Mo", "N", "N", "N", "N", "N", "N", "N", "N", "N", "N", "N", "N", "N", "N", "Mo", "Mo", "Mo", "Mo", "Mo", "Mo", "Mo", "Mo", "Mo", "Mo", "Mo", "Mo", "Mo", "Mo", "Mo", "Mo", "Mo", "Mo", "Mo", "Mo", "Mo", "Mo", "Mo", "Mo", "Mo", "Mo", "Mo", "Mo", "N", "N", "N", "N", "N", "N", "N", "N", "N", "N", "N", "N", "N", "N", "Mo", "Mo", "Mo", "Mo", "Mo", "Mo", "Mo", "Mo", "Mo", "Mo", "Mo", "Mo", "Mo", "Mo", "Mo", "Mo", "Mo", "Mo", "Mo", "Mo", "Mo", "Bi", "Bi", "Bi", "Bi", "Bi", "Bi", "Bi", "Bi", "Bi", "Bi", "Bi", "Bi", "Bi", "Bi", "Bi", "Bi", "Bi", "Bi", "Bi", "Bi", "Bi", "Bi", "Bi", "Bi", "Bi", "Bi", "Bi", "Bi", "Bi", "Bi", "Bi", "Bi", "Bi", "Bi", "Bi", "Bi", "Bi", "Bi", "Bi", "Bi", "Bi", "Bi", "Bi", "Bi", "Bi", "Bi", "Bi", "Bi"], "positions_angstrom": [[-5.85, -11.338, 5.693], [-4.032, -7.499, 5.693], [-8.996, -7.499, 5.693], [-2.215, -3.659, 5.693], [-7.178, -3.659, 5.693], [-0.397, 0.18, 5.693], [-5.361, 0.18, 5.693], [-4.94, -9.421, 5.5], [-3.122, -5.582, 5.5], [-8.086, -5.582, 5.5], [-1.305, -1.743, 5.5], [-6.268, -1.743, 5.5], [-9.904, -9.421, 5.5], [-4.451, 2.096, 5.5], [-7.533, -10.545, 6.407], [-5.716, -6.705, 6.407], [-2.57, -10.545, 6.407], [-3.898, -2.866, 6.407], [-8.862, -2.866, 6.407], [-2.081, 0.973, 6.407], [-7.044, 0.973, 6.407], [-6.58, -8.648, 6.519], [-4.762, -4.809, 6.519], [-1.616, -8.648, 6.519], [-2.945, -0.969, 6.519], [-7.908, -0.969, 6.519], [-3.434, -12.487, 6.519], [-6.091, 2.87, 6.519], [-9.121, -9.79, 7.386], [-7.304, -5.95, 7.386], [-4.158, -9.79, 7.386], [-5.486, -2.111, 7.386], [-2.34, -5.95, 7.386], [-3.668, 1.728, 7.386], [-0.522, -2.111, 7.386], [-6.467, -11.05, 8.244], [-4.649, -7.211, 8.244], [-9.613, -7.211, 8.244], [-2.832, -3.372, 8.244], [-7.795, -3.372, 8.244], [-1.014, 0.467, 8.244], [-5.978, 0.467, 8.244], [-7.089, -8.403, 9.161], [-5.272, -4.564, 9.161], [-2.126, -8.403, 9.161], [-3.454, -0.724, 9.161], [-8.418, -0.724, 9.161], [-3.943, -12.242, 9.161], [-6.6, 3.115, 9.161], [-8.112, -10.272, 9.241], [-6.294, -6.432, 9.241], [-3.148, -10.272, 9.241], [-4.476, -2.593, 9.241], [-1.33, -6.432, 9.241], [-2.659, 1.246, 9.241], [-7.623, 1.246, 9.241], [-5.628, -11.435, 10.17], [-3.81, -7.596, 10.17], [-8.774, -7.596, 10.17], [-1.993, -3.756, 10.17], [-6.956, -3.756, 10.17], [-0.175, 0.083, 10.17], [-5.139, 0.083, 10.17], [-4.807, -9.474, 10.222], [-2.989, -5.634, 10.222], [-7.953, -5.634, 10.222], [-1.172, -1.795, 10.222], [-6.135, -1.795, 10.222], [-9.77, -9.474, 10.222], [-4.318, 2.044, 10.222], [-7.322, -10.644, 11.186], [-5.49, -6.796, 11.147], [-2.363, -10.639, 11.178], [-3.696, -2.937, 11.167], [-8.621, -2.961, 11.215], [-1.884, 0.894, 11.17], [-6.808, 0.858, 11.198], [-7.704, -8.075, 11.968], [-5.962, -4.259, 12.018], [-2.765, -8.082, 12.011], [-4.121, -0.42, 12.042], [-0.934, -4.272, 12.002], [-4.619, -11.917, 12.036], [-7.226, 3.389, 11.962], [-5.45, -9.213, 12.983], [-3.506, -5.407, 12.795], [-8.598, -5.31, 12.993], [-1.807, -1.48, 12.857], [-6.764, -1.53, 13.15], [-2.19, -13.039, 12.796], [-4.97, 2.334, 12.971], [-6.314, -11.174, 12.962], [-4.448, -7.381, 12.913], [-9.404, -7.294, 12.897], [-2.674, -3.473, 12.878], [-7.58, -3.477, 13.091], [-0.819, 0.371, 12.851], [-5.763, 0.338, 13.011], [-8.007, -9.278, 15.787], [-5.016, -4.579, 14.049], [-3.012, -9.36, 15.7], [-3.796, -1.418, 15.712], [-1.564, -5.433, 15.834], [-3.749, -12.267, 15.215], [-7.67, 2.158, 15.712], [-7.953, -10.393, 13.987], [-6.02, -6.485, 13.823], [-2.944, -10.622, 13.99], [-4.16, -2.651, 14.089], [-1.181, -6.611, 14.035], [-2.26, 1.335, 13.96], [-7.396, 1.024, 14.01], [-5.518, -11.553, 14.773], [-3.533, -7.82, 14.695], [-8.29, -7.67, 14.567], [-1.691, -3.888, 14.591], [-6.853, -3.852, 15.027], [-10.245, -11.595, 14.55], [-4.628, 0.069, 14.728], [-6.04, -9.213, 15.661], [-3.672, -5.413, 15.613], [-9.144, -5.442, 15.578], [-1.788, -1.54, 15.558], [-7.651, -1.427, 15.792], [-2.02, -13.104, 15.609], [-5.68, 2.365, 15.651], [-6.306, -6.452, 16.736], [-8.309, -3.7, 17.661], [-10.038, -7.344, 18.073], [-10.271, -11.412, 17.69], [-7.491, -17.925, 17.139], [-14.186, -6.16, 18.516], [-13.57, -9.835, 16.894], [-12.256, -14.349, 18.186], [-6.206, -5.071, 19.731], [-11.476, -2.054, 18.543], [-11.611, -5.099, 19.633], [-11.178, -9.713, 20.127], [-9.593, -15.748, 18.689], [-7.691, -7.791, 20.011], [-7.924, -13.174, 18.76], [-13.489, -11.736, 19.725], [-5.417, -3.302, 22.567], [-9.472, -1.382, 22.567], [-9.034, -5.701, 22.567], [-8.597, -10.02, 22.567], [-8.16, -14.339, 22.567], [-13.089, -3.781, 22.567], [-12.652, -8.1, 22.567], [-12.215, -12.42, 22.567], [-6.477, -5.541, 24.18], [-10.532, -3.621, 24.18], [-10.095, -7.941, 24.18], [-9.658, -12.26, 24.18], [-9.221, -16.579, 24.18], [-14.15, -6.021, 24.18], [-13.712, -10.34, 24.18], [-13.275, -14.659, 24.18], [-7.974, -3.462, 26.578], [-12.029, -1.542, 26.578], [-11.592, -5.861, 26.578], [-11.155, -10.18, 26.578], [-10.718, -14.499, 26.578], [-7.537, -7.781, 26.578], [-7.1, -12.1, 26.578], [-14.773, -12.58, 26.578], [-5.417, -3.302, 28.191], [-9.472, -1.382, 28.191], [-9.034, -5.701, 28.191], [-8.597, -10.02, 28.191], [-8.16, -14.339, 28.191], [-13.089, -3.781, 28.191], [-12.652, -8.1, 28.191], [-12.215, -12.42, 28.191]]}, "structure_relaxed_by_DFT": {"cell_angstrom": [[-8.11, 3.839, 0.0], [-2.307, -15.357, 0.0], [0.0, 0.0, 33.691]], "elements": ["Mo", "Mo", "Mo", "Mo", "Mo", "Mo", "Mo", "N", "N", "N", "N", "N", "N", "N", "N", "N", "N", "N", "N", "N", "N", "Mo", "Mo", "Mo", "Mo", "Mo", "Mo", "Mo", "Mo", "Mo", "Mo", "Mo", "Mo", "Mo", "Mo", "Mo", "Mo", "Mo", "Mo", "Mo", "Mo", "Mo", "Mo", "Mo", "Mo", "Mo", "Mo", "Mo", "Mo", "N", "N", "N", "N", "N", "N", "N", "N", "N", "N", "N", "N", "N", "N", "Mo", "Mo", "Mo", "Mo", "Mo", "Mo", "Mo", "Mo", "Mo", "Mo", "Mo", "Mo", "Mo", "Mo", "Mo", "Mo", "Mo", "Mo", "Mo", "Mo", "Mo", "Mo", "Mo", "Mo", "Mo", "Mo", "Mo", "Mo", "N", "N", "N", "N", "N", "N", "N", "N", "N", "N", "N", "N", "N", "N", "Mo", "Mo", "Mo", "Mo", "Mo", "Mo", "Mo", "Mo", "Mo", "Mo", "Mo", "Mo", "Mo", "Mo", "Mo", "Mo", "Mo", "Mo", "Mo", "Mo", "Mo", "Bi", "Bi", "Bi", "Bi", "Bi", "Bi", "Bi", "Bi", "Bi", "Bi", "Bi", "Bi", "Bi", "Bi", "Bi", "Bi", "Bi", "Bi", "Bi", "Bi", "Bi", "Bi", "Bi", "Bi", "Bi", "Bi", "Bi", "Bi", "Bi", "Bi", "Bi", "Bi", "Bi", "Bi", "Bi", "Bi", "Bi", "Bi", "Bi", "Bi", "Bi", "Bi", "Bi", "Bi", "Bi", "Bi", "Bi", "Bi"], "positions_angstrom": [[-5.85, -11.338, 5.693], [-4.032, -7.499, 5.693], [-8.996, -7.499, 5.693], [-2.215, -3.659, 5.693], [-7.178, -3.659, 5.693], [-0.397, 0.18, 5.693], [-5.361, 0.18, 5.693], [-4.94, -9.421, 5.5], [-3.122, -5.582, 5.5], [-8.086, -5.582, 5.5], [-1.305, -1.743, 5.5], [-6.268, -1.743, 5.5], [-9.904, -9.421, 5.5], [-4.451, 2.096, 5.5], [-7.533, -10.545, 6.407], [-5.716, -6.705, 6.407], [-2.57, -10.545, 6.407], [-3.898, -2.866, 6.407], [-8.862, -2.866, 6.407], [-2.081, 0.973, 6.407], [-7.044, 0.973, 6.407], [-6.58, -8.648, 6.519], [-4.762, -4.809, 6.519], [-1.616, -8.648, 6.519], [-2.945, -0.969, 6.519], [-7.908, -0.969, 6.519], [-3.434, -12.487, 6.519], [-6.091, 2.87, 6.519], [-9.121, -9.79, 7.386], [-7.304, -5.95, 7.386], [-4.158, -9.79, 7.386], [-5.486, -2.111, 7.386], [-2.34, -5.95, 7.386], [-3.668, 1.728, 7.386], [-0.522, -2.111, 7.386], [-6.467, -11.05, 8.244], [-4.649, -7.211, 8.244], [-9.613, -7.211, 8.244], [-2.832, -3.372, 8.244], [-7.795, -3.372, 8.244], [-1.014, 0.467, 8.244], [-5.978, 0.467, 8.244], [-7.089, -8.403, 9.161], [-5.272, -4.564, 9.161], [-2.126, -8.403, 9.161], [-3.454, -0.724, 9.161], [-8.418, -0.724, 9.161], [-3.943, -12.242, 9.161], [-6.6, 3.115, 9.161], [-8.112, -10.272, 9.241], [-6.294, -6.432, 9.241], [-3.148, -10.272, 9.241], [-4.476, -2.593, 9.241], [-1.33, -6.432, 9.241], [-2.659, 1.246, 9.241], [-7.623, 1.246, 9.241], [-5.628, -11.435, 10.17], [-3.81, -7.596, 10.17], [-8.774, -7.596, 10.17], [-1.993, -3.756, 10.17], [-6.956, -3.756, 10.17], [-0.175, 0.083, 10.17], [-5.139, 0.083, 10.17], [-4.807, -9.474, 10.222], [-2.989, -5.634, 10.222], [-7.953, -5.634, 10.222], [-1.172, -1.795, 10.222], [-6.135, -1.795, 10.222], [-9.77, -9.474, 10.222], [-4.318, 2.044, 10.222], [-7.29, -10.622, 11.164], [-5.463, -6.796, 11.145], [-2.343, -10.625, 11.15], [-3.674, -2.966, 11.149], [-8.613, -2.945, 11.191], [-1.873, 0.876, 11.151], [-6.778, 0.882, 11.18], [-7.7, -8.092, 11.962], [-5.945, -4.266, 11.98], [-2.76, -8.099, 11.987], [-4.1, -0.426, 12.007], [-0.919, -4.266, 11.986], [-4.604, -11.923, 12.022], [-7.227, 3.382, 11.957], [-5.423, -9.215, 12.938], [-3.497, -5.382, 12.796], [-8.604, -5.306, 12.95], [-1.845, -1.481, 12.866], [-6.789, -1.525, 13.132], [-2.239, -13.031, 12.761], [-4.927, 2.353, 13.0], [-6.296, -11.171, 12.949], [-4.447, -7.37, 12.917], [-9.423, -7.304, 12.878], [-2.662, -3.473, 12.882], [-7.578, -3.474, 13.028], [-0.844, 0.375, 12.846], [-5.755, 0.326, 13.001], [-8.072, -9.286, 15.73], [-5.023, -4.609, 14.035], [-2.979, -9.358, 15.627], [-3.775, -1.45, 15.708], [-1.572, -5.468, 15.801], [-3.745, -12.274, 15.163], [-7.718, 2.115, 15.675], [-7.965, -10.412, 13.939], [-6.023, -6.499, 13.858], [-2.949, -10.568, 13.958], [-4.137, -2.698, 14.112], [-1.189, -6.628, 13.973], [-2.292, 1.314, 13.948], [-7.4, 1.032, 13.957], [-5.523, -11.527, 14.78], [-3.529, -7.785, 14.685], [-8.333, -7.643, 14.568], [-1.654, -3.923, 14.59], [-6.863, -3.839, 14.944], [-10.268, -11.585, 14.541], [-4.569, 0.044, 14.68], [-6.128, -9.158, 15.551], [-3.669, -5.426, 15.627], [-9.142, -5.414, 15.562], [-1.758, -1.599, 15.587], [-7.662, -1.472, 15.762], [-2.052, -13.104, 15.591], [-5.734, 2.384, 15.595], [-6.424, -6.458, 16.699], [-8.369, -3.679, 17.694], [-10.076, -7.439, 18.014], [-10.407, -11.389, 17.582], [-7.46, -18.129, 17.107], [-14.159, -6.265, 18.288], [-13.645, -9.873, 16.838], [-12.242, -14.405, 18.201], [-6.151, -5.124, 19.634], [-11.352, -2.085, 18.473], [-11.614, -5.153, 19.475], [-11.308, -9.799, 20.025], [-9.566, -15.839, 18.594], [-7.669, -7.914, 19.832], [-8.076, -13.148, 18.598], [-13.707, -11.761, 19.531], [-5.443, -3.238, 22.301], [-9.498, -1.318, 22.301], [-9.061, -5.638, 22.301], [-8.624, -9.957, 22.301], [-8.186, -14.276, 22.301], [-13.115, -3.718, 22.301], [-12.678, -8.037, 22.301], [-12.241, -12.356, 22.301], [-6.503, -5.478, 23.914], [-10.558, -3.558, 23.914], [-10.121, -7.877, 23.914], [-9.684, -12.196, 23.914], [-9.247, -16.515, 23.914], [-14.176, -5.958, 23.914], [-13.739, -10.277, 23.914], [-13.302, -14.596, 23.914], [-8.0, -3.398, 26.312], [-12.055, -1.478, 26.312], [-11.618, -5.798, 26.312], [-11.181, -10.117, 26.312], [-10.744, -14.436, 26.312], [-7.563, -7.717, 26.312], [-7.126, -12.036, 26.312], [-14.799, -12.516, 26.312], [-5.443, -3.238, 27.925], [-9.498, -1.318, 27.925], [-9.061, -5.638, 27.925], [-8.624, -9.957, 27.925], [-8.186, -14.276, 27.925], [-13.115, -3.718, 27.925], [-12.678, -8.037, 27.925], [-12.241, -12.356, 27.925]]}, "work_of_adhesion_is_capped": "The calculated work to part is larger than the metal's own work of cohesion, so the work of adhesion is the latter. The work to part is the interface's, and a margin of under about 0.1 J/m² doesn't settle which would break first.", "notes_on_the_results": {"warnings": ["The first layer's atoms have moved sideways against one another by 1.2 Å in rms, so that layer has turned or rearranged under the rest of the film, and the results are for that structure. In PET-MAD this placing takes 0.96 J/m² to part, against a median of 0.83 for all 16.", "Relaxed from where they part, the two sides would give 1.63 J/m². The work to part is less, since a side lies lower when it's relaxed as it was first made.", "In every placing that PET-MAD tried, some atom left its layer, so this interface is not abrupt."]}, "run_times": ["search of a film's placings with PET-MAD (174 atoms): 249 s on 16 vCPUs (Intel Xeon).", "r²SCAN+rVV10 relaxation of a slab, 6 runs (48 to 174 atoms): 37 to 1,326 s each on 16 vCPUs (AMD EPYC, Intel Xeon)."]}